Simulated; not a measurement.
{"formula": "MnPt8Cu2", "space_group": "C2/m", "property": "plasma frequency and Fermi velocity", "method": {"name": "r²SCAN", "program": "The DFT code and BoltzTraP2 26.3.1", "known_error": "In our tests on 28 metals, its plasma frequencies missed the measured ones by 13% in the median and were mostly too high, most of all in the magnets Fe and FeSn, at 1.7 and 2.6 times the measured."}, "notes": ["BoltzTraP2 interpolated the bands from 10455 irreducible k-points. The sums over the Fermi surface are at 300 K, without spin–orbit coupling. The plasma frequency is Drude's, unscreened. All electrons are taken to have one mean free path λ, which isn't calculated. Correlations that make electrons heavier are left out.", "These are the figures of the magnetic order that is given, and can change much with that order.", "The remaining notes are on the crystal's structure and ground state.", "r²SCAN can give a metal moments that are too large, or that the real one lacks, and can choose the wrong order."], "values": {"plasma_frequency_eV": 2.73, "rms_fermi_velocity_1e5_m_per_s": 2.29, "resistivity_times_mean_free_path_1e-16_ohm_m2": 17.7, "lowest_plasma_frequency_eV": 2.48, "highest_plasma_frequency_eV": 2.88, "resistivity_times_mean_free_path_along_best_axis_1e-16_ohm_m2": 14.7, "resistivity_times_mean_free_path_along_worst_axis_1e-16_ohm_m2": 23.5}, "structure": {"cell": {"a": 13.945, "b": 3.885, "c": 6.154, "beta": 105.84}, "sites": [["Mn", "2a", 0, 0, 0], ["Pt", "4i", 0.0958, 0, 0.4499], ["Pt", "4i", 0.1819, 0, 0.9148], ["Pt", "4i", 0.3621, 0, 0.812], ["Pt", "4i", 0.4523, 0, 0.2742], ["Cu", "4i", 0.2733, 0, 0.3657]], "relaxed_in": "r²SCAN", "starting_structure": "a calculated one from the Alexandria database"}, "ground_state": {"method": "r²SCAN", "program": "dft", "energy_above_hull_meV_per_atom": 38, "magnetic_order": "antiferromagnetic"}, "notes_on_the_results": {"notes": ["The plasma frequency is 2.88 eV along b, 2.82 at 25° from the normal to the ab plane and 2.48 at 4° from [10−1], with a root mean square of 2.73. On their own k-mesh, these sums have 0.79 states per eV and atom at the Fermi level.", "The resistivity times λ is 14.7 × 10⁻¹⁶ Ω m² along b, 16.9 at 18° from the normal to the ab plane and 23.5 at 18° from a, with a harmonic mean of 17.7."]}, "run_times": {"this_property": ["r²SCAN single point with band energies, 77 runs (22 atoms, 300 k-points, spin-polarised): from 58 s (bands at 69 k-points) to 5.2 min (bands at 249 k-points) on 16 vCPUs, summing to 2.7 h.", "BoltzTraP2, band interpolation and Boltzmann transport, 4 runs (22 atoms): from 5 s (26 bands, 69 irreducible k-points) to 11 s (28 bands, 1,326 irreducible k-points) on 4 vCPUs (Intel Xeon), summing to 32 s.", "BoltzTraP2, band interpolation and Boltzmann transport, 2 runs (22 atoms, 28 bands): 39 s (3,692 irreducible k-points) and 5.3 min (10,455 irreducible k-points) on 32 vCPUs (AMD EPYC).", "Together these used 47 vCPU-hours."]}}